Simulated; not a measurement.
{"formula": "Na2NbO2(AsO4)", "space_group": "C2/c", "property": "spin–orbit splittings at the band edges", "method": {"name": "r²SCAN with spin–orbit coupling", "program": "dft", "known_error": "In our tests on 11 semiconductors with no atom heavier than tellurium, r²SCAN's split-off energies were typically 5% under the measured ones (in Carrier and Wei, arXiv:cond-mat/0403409), while its gaps are usually too narrow, and its spin splittings have had only one test against measurement (Sakano et al., arXiv:1205.3005)."}, "notes": ["The bands, and so the gap, were made self-consistent with spin–orbit coupling, with no atom moved.", "The crystal has an inversion, which with time reversal keeps every level twofold, so no band's spins are split.", "Coordinates of k are in the reciprocal axes of the conventional cell.", "The remaining notes are on the crystal's structure and ground state.", "In a wide-gap oxide of Ti, V, Nb, Ta, Mo or W, the gap in r²SCAN is typically 0 to 15% below the measured edge of absorption, by our tests."], "values": {"r²SCAN_gap_without_the_coupling_eV": 3.83, "r²SCAN_gap_with_the_coupling_eV": 3.83, "valence_top_at": "zone-boundary point k = (0.5, 0.5, −0.5)", "conduction_bottom_at": "zone-boundary point k = (1, 0, 0)", "valence_spin_splitting_meV": 0, "valence_spin_splitting_coefficient_α_eV_Å": 0, "conduction_spin_splitting_meV": 0, "conduction_spin_splitting_coefficient_α_eV_Å": 0}, "structure": {"cell": {"a": 14.528, "b": 10.821, "c": 7.299, "beta": 108.58}, "sites": [["Na", "4e", 0, 0.0068, 0.25], ["Na", "4e", 0, 0.456, 0.25], ["Na", "8f", 0.1414, 0.2107, 0.0614], ["Nb", "8f", 0.2104, 0.4989, 0.6124], ["As", "8f", 0.1281, 0.1887, 0.5472], ["O", "8f", 0.0167, 0.1426, 0.5283], ["O", "8f", 0.0991, 0.419, 0.0578], ["O", "8f", 0.1324, 0.3433, 0.5048], ["O", "8f", 0.1615, 0.1188, 0.3706], ["O", "8f", 0.2039, 0.1581, 0.7756], ["O", "8f", 0.2392, 0.4496, 0.8743]], "relaxed_in": "r²SCAN", "starting_structure": "a measured one from the Crystallography Open Database"}, "ground_state": {"method": "r²SCAN", "program": "dft", "energy_above_hull_meV_per_atom": 0, "magnetic_order": "none"}, "notes_on_the_results": {"notes": ["Without the coupling, neither edge is a threefold level that lies clear of the other bands, so no split-off energy is given."]}, "run_times": {"this_property": ["r²SCAN+SOC single point with band energies (40 atoms, 24 k-points, with a search for the band edges over many further k-points): 28 s on 16 vCPUs (AMD EPYC)."]}}